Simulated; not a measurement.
{"property": "formation energy and charge levels of a defect in a 2D semiconductor or insulator", "host": "monolayer PtSe₂ (1T)", "formula": "PtSe2", "defect": "Hf on a site of Pt", "symbol": "Hf_Pt", "series": ["Atoms on a site of Pt, in monolayer PtSe₂, with what is put in changing", "Monolayers with Hf on the site of a cation, with the host changing"], "method": "Plane-wave PAW DFT in our DFT code, on a free-standing monolayer that repeats only in its plane, with no symmetry and no vibrations. r²SCAN+rVV10 made 61 rough relaxations in a cell of 36 sites at one k-point, from different sites, remade bonds, random moves and net spins, and from the lowest neutral shapes among 120 relaxations in the learned potential PET-MAD and in another. r²SCAN+rVV10 relaxed the lowest few at each charge in the main cell of 75 sites at Γ, and HSE06, which has no dispersion here, relaxed the lowest few of those, and each charge's shape at the next. r²SCAN+rVV10 also tried HSE06's lowest. rev-vdW-DF2 relaxed only r²SCAN+rVV10's lowest, or failing that HSE06's. Each of these three functionals has its own lattice, which is held. Forces were brought under 0.025 eV/Å. The charges from −2 to +2 were tried. The screened hybrid is a single point on HSE06's structure. It is r²SCAN with a share of exact exchange that follows the sheet's calculated screening, from 6% at short range to 100% at long range. Spin–orbit coupling is only in the values that name it, which are single points with any moment along the normal. Each listed charge's lowest state in the main cell was tested by our DFT code's search for lower electronic states. A charged cell is corrected to a lone defect by our own form of the dielectric-slab correction (after Komsa and others, Phys. Rev. X 4, 031044), with r²SCAN+rVV10's static polarisabilities and the far atoms' potentials. The large cell has 192 sites.", "lab_check_and_known_error": "This kind missed its lab check for levels, sites and ionisation energies, and passed it for the type of doping. The levels were measured by tunnelling in Mo and W dichalcogenides on substrates, while these sheets are free, and are themselves uncertain by 0.1 to 0.35 eV. With spin–orbit shifts added, HSE06's one-electron levels missed 21 measured depths by 0.30 eV on average (14% of the gap, against a mark of 10%), mostly by being shallower, and ordered 87% of clearly different pairs rightly. Its charge transition levels missed 12 by 0.29 eV (15%), the screened hybrid's by 0.27 (14%), and both ordered only 55% rightly. HSE06 had the measured type of doping in 24 of 26 cases, and the site, shape or spin in 10 of 14, some of them measured on thicker crystals, and two hosts' ionisation energies missed by 3% on average. Before doubtful measurements were set aside those were 25 of 29, 10 of 15 and, for three hosts, 6%. No formation energy was checked against a measurement. In r²SCAN+rVV10, and mostly in Mo and W dichalcogenides, a cell about twice as large moved formation energies and levels by 0.02 eV on average (under 1% of the mean energy or gap), though a shallow carrier's can move by 0.2. In that functional VASP repeated 49 formation energies to 0.02 eV on average (0.7% of their mean size), and 99 levels to under 0.01 eV (0.3% of the gap). In 59 cases from across this kind, a search with three times the starts found an HSE06 state that was over 0.1 eV lower (4% of a typical gap) at 10 of 195 charges, by up to 0.85 eV, though at none in a Mo or W dichalcogenide.", "definitions": "A defect counts as named while its guests stay near their sites and no other atom leaves its own by most of a bond. Other defects of the same atoms, such as swaps, weren't searched in full. Charge transition levels are thermodynamic, between the lowest shapes and spins found at each charge, and include the weakly screened energy of charging a sheet in vacuum. Of the band gaps, only the screened hybrid's and G₀W₀'s have that energy too, so a level just beyond another method's edge (a negative depth) can be inside a free sheet's gap. The screened hybrid's depths can be a few tenths of an eV too large, as its gap is mostly wider than G₀W₀'s and lacks spin–orbit coupling. A substrate or a dielectric would narrow the gap, and make donors and acceptors shallower. A carrier spreads over the cell if its mean weight on the outer half of the atoms is over 60% of that on all. A charge that is only such a carrier isn't counted, and a method that doesn't hold a charge has no value for its levels. A defect that is positive at mid-gap acts as a donor, and one that is negative as an acceptor, while a neutral one may still be a deep trap. There two charges are given where a level lies within 0.1 eV, and a neutral defect's spread carrier counts as given up. The screening length is 2π times the in-plane polarisability. One-electron levels are Kohn–Sham eigenvalues above that method's valence band, aligned by the far atoms with no charge correction. They're among the ten bands on either side of the last filled one, less those that spread over the cell. Without spin or spin–orbit coupling each holds two electrons. HSE06's solid reservoirs have r²SCAN+rVV10's cells, which are scaled to its own minimum unless they hold layers, chains or molecules. In a limit that is rich in one of the host's elements, the monolayer sets the other's, and no further compound is considered. A method in which the monolayer is unstable against its elements has no such limits. Heights count from the bent sheet, and nearest atoms are in Å from the defect's middle, with z along the normal. Moments are Hirshfeld's. A small v is a vacancy.", "notes": ["HSE06 suits metals poorly, so its formation energies that rest on metallic Pt are less sure, though the levels don't rest on that. In HSE06, r²SCAN+rVV10 and rev-vdW-DF2 that metal has a cohesion of about 4.9, 6.1 and 5.9 eV an atom.", "In HSE06 the level to the charge +2 lies well inside the valence band, and isn't listed.", "In HSE06 the level to the charge -2 lies well inside the conduction band, and isn't listed.", "In the screened hybrid the charge -1 is stable over less than 0.15 eV, which is within the method's error."], "host_values": {"lattice_constants_Å": {"HSE06": [3.692], "r²SCAN+rVV10": [3.684], "rev-vdW-DF2": [3.719]}, "bonds_in_HSE06_Å": {"Pt–Se": [2.5]}, "band_gap_eV": {"HSE06": 1.98, "screened hybrid": 2.47, "r²SCAN+rVV10": 1.57, "rev-vdW-DF2": 1.3, "r²SCAN+rVV10 with spin–orbit coupling": 1.4, "G₀W₀ from r²SCAN, on HSE06's structure": 2.35}, "valence_band_from_the_vacuum_eV": {"HSE06": -6.13, "screened hybrid": -6.44, "r²SCAN+rVV10": -5.95, "rev-vdW-DF2": -5.86, "r²SCAN+rVV10 with spin–orbit coupling": -5.75}, "static_screening_length_in_r²SCAN+rVV10_Å": 45.9, "formation_energy_eV_per_formula_unit": {"HSE06": -1.55, "r²SCAN+rVV10": -1.06, "rev-vdW-DF2": -0.88}}, "formation_energy_when_neutral_eV": {"from hcp Hf and fcc Pt": {"HSE06": -2.56, "r²SCAN+rVV10": -2.81, "rev-vdW-DF2": -2.45, "r²SCAN+rVV10 in the large cell": -2.79}, "on the two limits": "They are lower bounds, since a guest's own compounds with the host's elements may form first, which can raise them by several eV.", "Pt-rich, with Hf from hcp Hf": {"HSE06": -2.56, "r²SCAN+rVV10": -2.81, "rev-vdW-DF2": -2.45}, "Se-rich, with Hf from hcp Hf": {"HSE06": -4.11, "r²SCAN+rVV10": -3.87, "rev-vdW-DF2": -3.33}}, "charge_with_the_Fermi_level_at_mid_gap": {"HSE06": "0", "screened hybrid": "0", "r²SCAN+rVV10": "0", "rev-vdW-DF2": "0"}, "charges_stable_within_the_gap": {"HSE06": [0], "screened hybrid": [1, 0, -1]}, "charge_transition_levels": [{"transition": "(+1/0)", "from_the_vacuum_eV": {"HSE06": -6.27, "screened hybrid": -6.22, "r²SCAN+rVV10": -6.12, "rev-vdW-DF2": -6.04, "r²SCAN+rVV10 with spin–orbit coupling": -6.0, "r²SCAN+rVV10 in the large cell": -6.12}, "above_the_valence_band_eV": {"HSE06": -0.14, "screened hybrid": 0.22, "r²SCAN+rVV10": -0.17, "rev-vdW-DF2": -0.17, "r²SCAN+rVV10 with spin–orbit coupling": -0.25, "r²SCAN+rVV10 in the large cell": -0.17}, "below_the_conduction_band_eV": {"HSE06": 2.12, "screened hybrid": 2.26, "r²SCAN+rVV10": 1.74, "rev-vdW-DF2": 1.48, "r²SCAN+rVV10 with spin–orbit coupling": 1.64, "r²SCAN+rVV10 in the large cell": 1.75}}, {"transition": "(0/-1)", "from_the_vacuum_eV": {"HSE06": -4.0, "screened hybrid": -4.06, "r²SCAN+rVV10": -4.08, "r²SCAN+rVV10 with spin–orbit coupling": -4.07}, "above_the_valence_band_eV": {"HSE06": 2.13, "screened hybrid": 2.38, "r²SCAN+rVV10": 1.87, "r²SCAN+rVV10 with spin–orbit coupling": 1.68}, "below_the_conduction_band_eV": {"HSE06": -0.15, "screened hybrid": 0.09, "r²SCAN+rVV10": -0.29, "r²SCAN+rVV10 with spin–orbit coupling": -0.29}}], "agreement_of_the_methods": "HSE06, r²SCAN+rVV10 and rev-vdW-DF2 agree on the sign of the formation energy from the elements, and span 0.36 eV, or 13% of the largest. HSE06, screened hybrid, r²SCAN+rVV10 and rev-vdW-DF2 agree on its charge at mid-gap. From the vacuum, the 4 functionals' (+1/0) levels span 0.23 eV, or 12% of HSE06's gap. From the vacuum, the 3 functionals' (0/-1) levels span 0.08 eV, or 4% of HSE06's gap.", "states": [{"charge": 1, "method": "HSE06", "net_spin_μB": 1, "structure": "One Hf lies 0.05 Å along the normal and 0.22 Å sideways from a site of Pt, with 6 Se at 2.62, 2.65 (×2) and 2.75 (×3) Å and 4 Pt at 3.50 (×2) and 3.65 (×2) Å.", "largest_moments_μB": ["Se 0.12", "Se 0.12", "Se 0.08", "Se 0.08", "Se 0.05"], "Bader_charges_e": ["Hf +2.12"], "one_electron_levels_in_the_gap_eV": {"HSE06": ["0.30: down, empty, 84% on Se, 13% on Pt"], "r²SCAN+rVV10 with spin–orbit coupling": ["0.09: empty"]}, "charge_correction_eV": 0.7, "nearest_atoms": ["Hf 0.00 0.00 0.06", "Se 0.01 2.40 1.39", "Se 1.90 1.34 -1.41", "Se -1.89 1.33 -1.42", "Se 0.00 -2.08 -1.52", "Se -1.97 -0.95 1.54", "Se 1.98 -0.95 1.54", "Pt -1.83 -2.98 0.02", "Pt 1.83 -2.97 0.02", "Pt 3.65 0.22 0.03", "Pt -3.64 0.21 0.03", "Pt -1.82 3.41 -0.03", "Pt 1.84 3.42 -0.02"]}, {"charge": 0, "method": "HSE06", "net_spin_μB": 0, "structure": "One Hf lies 0.20 Å sideways from a site of Pt, with 6 Se at 2.62, 2.64, 2.67, 2.70, 2.73 and 2.75 Å and 3 Pt at 3.49, 3.54 and 3.64 Å.", "Bader_charges_e": ["Hf +2.15"], "one_electron_levels_in_the_gap_eV": {"HSE06": ["0.09 (×2): filled, 87% on Se, 11% on Pt"], "r²SCAN+rVV10 with spin–orbit coupling": ["0.12 (×2): filled"]}, "nearest_atoms": ["Hf 0.00 0.00 0.00", "Se 2.09 -1.15 1.37", "Se 2.10 1.06 -1.39", "Se -1.81 1.11 -1.54", "Se -1.80 -1.19 1.52", "Se 0.19 -2.28 -1.43", "Se 0.19 2.22 1.47", "Pt -3.49 -0.05 0.00", "Pt -1.65 3.14 -0.01", "Pt -1.65 -3.24 0.02", "Pt 3.88 -0.05 0.00", "Pt 2.04 -3.24 -0.01", "Pt 2.04 3.15 0.02"]}, {"charge": -1, "method": "HSE06", "net_spin_μB": 1, "structure": "One Hf lies 0.06 Å along the normal and 0.34 Å sideways from a site of Pt, with 6 Se at 2.55, 2.63, 2.66, 2.72, 2.76 and 2.83 Å and 3 Pt at 3.32, 3.42 and 3.67 Å.", "largest_moments_μB": ["Pt 0.35", "Se 0.25", "Se 0.15"], "Bader_charges_e": ["Hf +2.12"], "one_electron_levels_in_the_gap_eV": {"HSE06": ["0.12 (×2): up, filled, 86% on Se, 11% on Pt", "1.23: up, filled, 65% on Se, 34% on Pt", "0.12: down, filled, 87% on Se, 11% on Pt", "0.18: down, filled, 85% on Se, 12% on Pt"], "r²SCAN+rVV10 with spin–orbit coupling": ["0.14 (×2): filled", "1.19: filled"]}, "charge_correction_eV": 0.77, "nearest_atoms": ["Hf 0.00 0.00 0.09", "Se -0.04 -2.47 -1.29", "Se -0.21 1.94 1.73", "Se -1.96 -1.43 1.40", "Se 1.93 0.79 -1.52", "Se 1.90 -1.42 1.42", "Se -2.02 0.81 -1.44", "Pt 1.77 2.81 -0.02", "Pt -1.90 2.84 0.05", "Pt 3.65 -0.33 -0.03", "Pt 1.80 -3.51 0.04", "Pt -1.89 -3.52 0.03", "Pt -3.74 -0.33 0.01"]}], "run_times": ["r²SCAN+rVV10 single point in our DFT code (36 atoms): 16 s on 4 vCPUs (AMD EPYC).", "r²SCAN+rVV10 rough relaxations of the search, up to eight in turn, in our DFT code, 15 runs (36 atoms): 53 to 1,267 s each on 4 vCPUs (AMD EPYC 9755).", "relaxations with a learned potential, and not DFT (36 atoms): 2 s on one shared H100.", "relaxations with the learned potential PET-MAD, and not DFT (36 atoms): 95 s on 16 vCPUs (AMD EPYC).", "r²SCAN+rVV10 single point in our DFT code, 7 runs (75 atoms): 33 to 156 s each on 16 vCPUs (AMD EPYC, AMD EPYC 9755, Intel Xeon 6975P-C).", "r²SCAN+rVV10 relaxation in our DFT code, 8 runs (75 atoms): 100 to 287 s each on 16 vCPUs (AMD EPYC 9755, Intel Xeon 6975P-C).", "HSE06 single point in our DFT code (75 atoms): 15 s on one H200.", "HSE06 relaxation in our DFT code, 10 runs (75 atoms): 11 to 28 s each on one H100.", "HSE06 search for a lower electronic state in our DFT code, 5 runs (75 atoms): 25 to 107 s each on one H100.", "r²SCAN+rVV10 search for a lower electronic state in our DFT code, 6 runs (75 atoms): 262 to 673 s each on 16 vCPUs (AMD EPYC 9755).", "screened hybrid single point in our DFT code (75 atoms): 23 s on one H200.", "screened hybrid single point with a search for a lower electronic state in our DFT code, 5 runs (75 atoms): 38 to 87 s each on one H100.", "rev-vdW-DF2 single point in our DFT code (75 atoms): 21 s on 16 vCPUs (AMD EPYC).", "rev-vdW-DF2 relaxation with a search for a lower electronic state in our DFT code, 5 runs (75 atoms): 83 to 232 s each on 16 vCPUs (AMD EPYC 9755, Intel Xeon 6975P-C).", "r²SCAN+rVV10 spin–orbit single point in our DFT code (75 atoms): 12 s on one H100.", "r²SCAN+rVV10 spin–orbit single point with a search for a lower electronic state in our DFT code, 5 runs (75 atoms): 19 to 43 s each on one H100.", "r²SCAN+rVV10 single point in our DFT code (192 atoms): 16 s on one H200.", "r²SCAN+rVV10 relaxation in our DFT code, 5 runs (192 atoms): 26 to 48 s each on one H100."]}